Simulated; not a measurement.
{"formula": "Y3Au4", "space_group": "R-3", "property": "Mössbauer parameters", "of": {"nucleus": "197Au"}, "method": {"name": "r²SCAN", "program": "dft", "known_error": "Those of linear gold(I) were 11 to 38% too small, and those of square-planar gold(III) up to 1.9 mm/s off, most of all where the measured one is near zero."}, "notes": ["Spin–orbit coupling is left out, which can move the gradients at and beside Au. In our tests it moved some heavy elements' by next to nothing, and Bi's in Bi₂Se₃ by over half.", "The line was fitted to shifts from −1.47 to +2.45 mm/s, so one outside that range may be further off."], "structure": {"cell": {"a": 13.433, "c": 6.005}, "sites": [["Y", "18f", 0.0428, 0.2139, 0.2269], ["Au", "3a", 0, 0, 0], ["Au", "3b", 0, 0, 0.5], ["Au", "18f", 0.0552, 0.2728, 0.7094]], "relaxed_in": "r²SCAN", "starting_structure": "a guess, made by putting other elements into another crystal's structure, and relaxing or resizing it with learned potentials"}, "values": {"sites": {"Au1": {"isomer_shift_mm_per_s": null, "quadrupole_splitting_mm_per_s": -1.39, "Vzz_1e21_V_per_m2": -13.1, "asymmetry": 0, "Vzz_axis": "along c (towards a neighbouring Au)"}, "Au2": {"isomer_shift_mm_per_s": null, "quadrupole_splitting_mm_per_s": -1.01, "Vzz_1e21_V_per_m2": -9.55, "asymmetry": 0, "Vzz_axis": "along c (towards a neighbouring Au)"}, "Au3": {"isomer_shift_mm_per_s": null, "quadrupole_splitting_mm_per_s": 2.65, "Vzz_1e21_V_per_m2": 24.7, "asymmetry": 0.23, "Vzz_axis": "towards a neighbouring Y"}}}, "ground_state": {"method": "r²SCAN", "program": "dft", "energy_above_hull_meV_per_atom": 10, "magnetic_order": "none"}, "notes_on_the_results": {"notes": ["The parameters are for atoms at rest. Velocities are for the γ ray of 77.3 keV. The splitting has the sign of eQVzz, for the ground level's tabulated quadrupole moment Q of +547 mb (Stone, IAEA, INDC(NDS)-0833, 2021). A site's number counts its element's sites in the structure's order.", "At Au1 the isomer shift comes out as +7.71 mm/s.", "At Au2 the isomer shift comes out as +5.74 mm/s.", "At Au3 the isomer shift comes out as +5.83 mm/s.", "By Löwdin's projections in the DFT code, Au1's d orbitals hold 9.62 electrons, and dxy + dx²−y² − (dxz + dyz)/2 − dz² is −0.02, with z along the axis of Vzz; Au2's d orbitals hold 9.66 electrons, and dxy + dx²−y² − (dxz + dyz)/2 − dz² is −0.01, with z along the axis of Vzz; Au3's d orbitals hold 9.60 electrons, and dxy + dx²−y² − (dxz + dyz)/2 − dz² is +0.01, with z along the axis of Vzz. These counts move charge from anions to cations, so they compare only between sites with like neighbours, and to about 0.03 electron. A positive imbalance makes Vzz more positive, but uneven p orbitals, which aren't counted, often outweigh it.", "The isomer shift is against a source in Pt, from the density at the nucleus by a straight line that is fitted to the measured shifts of 12 sites. It misses those by nearly a fifth of their range, so the shift isn't given as a value."]}, "run_times": {"this_property": ["r²SCAN single point with electric field gradients (14 atoms, 625 k-points): 2.9 min on 4 vCPUs (Intel Xeon).", "r²SCAN single point with electric field gradients on a coarser k-mesh as a check (14 atoms, 320 k-points): 1.8 min on 4 vCPUs (Intel Xeon).", "r²SCAN single point (14 atoms, 320 k-points): 22 s on 16 vCPUs (AMD EPYC).", "Together these used 25 vCPU-minutes."]}}